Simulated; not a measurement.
{"subject": "anatase TiO₂ with Cl on 0.781% of the O sites (4.6×10²⁰ cm⁻³)", "series": ["Dopants on 0.781% of the O sites of anatase TiO₂ (4.6×10²⁰ cm⁻³)", "Cl on O in anatase TiO₂"], "host": {"name": "anatase TiO₂", "space_group": "I4_1/amd", "conventional_vectors_ang": {"a": [3.778, 0.0, 0.0], "b": [0.0, 3.778, 0.0], "c": [0.0, 0.0, 9.58]}, "about": "Its lattice was relaxed beforehand in our DFT code, with r²SCAN.", "conduction_edge_at": "Γ", "valence_edge_at": "0.86 of the way from Γ to X"}, "cell": {"about": "One neutral dopant in a periodic cell with the undoped lattice, so the dopants form an ordered array, all of them substitutional, with no pairs, clusters or compensating defects. It doesn't show whether so much can be dissolved, or how much of it would be active in a real sample. In particular, one neutral dopant can't form a negative DX centre by taking another's electron.", "formula": "Ti64O127Cl", "nearest_dopants_apart_ang": 14.3, "vectors_ang": [[-7.555, -7.555, 9.58], [-7.555, 7.555, -9.58], [7.555, -7.555, -9.58]]}, "structure": {"method": "r²SCAN in VASP 6.6.1 (our patched build), on a k-mesh of 3×3×3, through Γ, with our own optimiser. PBEsol first relaxed 6 starts with no symmetry in a cell of 96 atoms: the dopant on its site, with its neighbours moved out or in, with a bond broken in either of two ways, and shaken. r²SCAN then relaxed the lowest few there, each with the symmetry that it nearly had, and the best once more with no symmetry and a bond stretched. The lowest, and up to three others that might be lower at this concentration, were then relaxed in this cell. A form with less symmetry is taken only if it's lower by about 0.03 eV. In r²SCAN, a dopant whose valence differs from the replaced atom's began with a moment, and unless one is given lost it, or was lower without it. A hybrid's own relaxation, which wasn't run, might trap a carrier that this leaves free.", "site": "O site, beside 3 Ti", "point_group": "m", "keeps_the_site's_symmetry": false, "dopant's_move_ang": 0.71, "bonds_ang": ["Ti 2.313", "Ti 2.313", "Ti 2.493"], "the_replaced_atom's_bonds_ang": ["Ti 1.932", "Ti 1.932", "Ti 1.988"], "atoms_near_the_dopant_ang": ["Cl 0.000 0.000 0.000", "Ti -0.676 2.206 0.162", "Ti -0.676 -2.206 0.162", "Ti -0.642 0.000 -2.409", "O 1.286 2.229 0.544", "O 1.286 -2.229 0.544", "O -0.669 1.886 -1.818", "O -0.669 -1.886 -1.818", "O -0.634 -2.011 2.104", "O -0.634 2.011 2.104", "O 1.261 0.000 -2.751", "O 3.024 0.000 -0.286", "O 1.196 0.000 2.861", "O -2.501 1.875 0.492", "O -2.501 -1.875 0.492", "Ti 1.278 -1.921 2.503", "Ti 1.278 1.921 2.503", "Ti 3.120 -1.917 0.099", "Ti 3.120 1.917 0.099", "O -2.519 0.000 -2.704", "O -2.466 0.000 2.878", "Ti 3.134 0.000 -2.281", "O -0.725 -3.912 -0.358", "O -0.725 3.912 -0.358", "Ti -2.528 1.889 2.508", "Ti -2.528 -1.889 2.508", "O 3.128 1.886 -1.880", "O 3.128 -1.886 -1.880"], "other_forms": [{"energy_over_it_eV": 0.1, "site": "O site, beside 3 Ti", "point_group": "mm2", "keeps_the_site's_symmetry": true, "dopant's_move_ang": 0.42, "bonds_ang": ["Ti 2.270", "Ti 2.270", "Ti 2.481"]}], "notes": ["Another site or form lies close, and the other methods might prefer it."]}, "lattice_strain": {"method": "r²SCAN in VASP 6.6.1 (our patched build): the doped cell's stress, less the undoped cell's and corrected for the plane waves' cutoff and the forces left on its atoms, over the host's stiffness. This is the strain that would free the cell, to first order, averaged over the dopant's orientations. It includes the free carriers' own effect. The bands below are at the undoped lattice, and the gap's further change is the undoped host's under this strain, in r²SCAN.", "known_error": "Against measured lattices, for 17 dopants in Si, Ge, diamond, GaAs, GaSb and two oxides, the median error in the strain over the dopants' density was 0.25 Å³, or 9%, with every sign right, which passed our check. In those oxides, Nb's in SrTiO₃ was 1% too large, and Sn's in In₂O₃ 37% too small. It has no layered host.", "mean_linear_strain_percent": 0.135, "by_axis_percent": {"across c": 0.257, "along c": -0.109}, "linear_strain_over_the_dopants'_density_ang3": 2.96, "gap's_further_change_eV": -0.02}, "bands": {"method": "Each method is a self-consistent run in VASP 6.6.1 (our patched build) on the structure above, with a Gaussian smearing of 0.08 eV and no spin–orbit coupling. Our own script unfolds its orbitals by projecting them on the host's Bloch states. A doped cell's band edge is where most of the weight of the host's edge state has gone, so the dopant's own states may lie in the gap beyond it. Where the dopant splits degenerate states, an edge or valley is the mean of those that fold onto one k-point of the cell. Changes are from the same cell with no dopant, and an edge's own shift is against the mean potential at the cores of the host's atoms beyond the dopant's neighbours. A share on an atom is that of the weight within all the atoms' spheres. Carriers count as free where over half of their orbital (or 35%, if that gives a whole number of them) lies on the host's few states nearest the edge, or nearly all on its nearest dozen, and the edge itself holds some. Two filled orbitals that share one such state evenly count as one. The plane waves reach 430 eV, with the PAW files Cl_GW, O_GW and Ti_sv. The undoped host's Fermi surface for that many carriers comes from fine k-meshes of its primitive cell, in the same method, at 0 K, and gives the rigid bands' values. The unfolded band's shift and slope at 2 pairs of k-points then give the values with the dopant, and those with the same carriers in a uniform background in its place. Those points lie away from the array's Bragg planes, on HSE06's surface for the nearest of 0.5, 1, 2 or 3 carriers in the cell. An ordered array also slows an orbital just by mixing in the host's states that it folds nearby, as a random alloy wouldn't. So the slope is divided by that which the same mixture of up to 14 of the nearest would have in the rigid bands. The Fermi level and the edges keep the array's repulsion between those states, except among nearly level ones, whose mean is taken. The optical mass is ne²/ε₀ωp², with ωp unscreened, so a measured plasma edge lies lower by about √ε∞. It has no enhancement by phonons. None of these functionals has the carriers' dynamical screening, which narrows a real doped crystal's gap, and only the hybrid has part of their exchange. The array folds host states near the conduction edge onto each other, and the dopant's self-consistent potential mixes them. The scattering potential is the root-mean-square matrix element between those that first become nearly level, about 0.12 eV from the edge and 0.66 Å⁻¹ apart, times the cell's volume. Where a second band is nearly level at the same wavevector, the mean includes the element with it too, which may be zero by symmetry. In the Born approximation the rate of scattering between them goes as its square. It isn't a mobility, and says nothing of scattering between other states. It's left out where the dopant mixes them strongly with further levels.", "known_error": "The masses missed our check against measured plasma energies: for 10 pairs of host and dopant, HSE06's median error was 32%, and the meta-GGAs' 19 to 34%. In HSE06, Mo in In₂O₃ got no mass, and counts as a miss. P in Ge was within 1%, Sn in In₂O₃ about 10% too light, C in GaAs 45% too heavy, and Nb in SrTiO₃ 65% too light. Two labs' masses for Al in ZnO themselves differ by a factor of 1.8. The rise of the absorption edge, or of the Fermi level over the valence edge, missed our check: for 10 donors in oxides and GaN, HSE06's was always above the measured one, by a median of 0.24 eV, or 82%, and the meta-GGAs' by 0.23 to 0.29 eV. It had the right order in 39 of the 41 pairs of one lab's samples that differ by over 0.05 eV. The gap's narrowing by carriers missed our check: for Si in β-Ga₂O₃ and Zn in GaAs, HSE06 gave only about 12% of that inferred from measurements, and the meta-GGAs about 5%. In our tests on F in ZnO and Al in Si, a cutoff of 620 eV with finer grids moved the meta-GGAs' change of gap, Fermi level and mass by at most 1%. For Al in 54 atoms of Si, a finer k-mesh moved HSE06's by 3%, 1% and under 1%. The array's shape matters. For 147 dopants in two shapes of cell, scaled to one concentration, r²SCAN's change of gap differed by a median of 0.012 eV (28% of it), and for one in ten by over 0.04 eV, or more than its own size. Between two shapes of cell, for 120 donors and acceptors in r²SCAN, the dopant's effect on the Fermi level differed by a median of 0.006 eV (2% of its depth), and for one in ten by over 0.04 eV (9%). Its effect on the mass differed by under 4% of the mass for nine in ten.", "r²SCAN, a meta-GGA": {"k_mesh": "3×3×3, through Γ", "spin": "It was run without spin.", "outcome": "Each dopant gives 1 free electron to the host's conduction band, or 4.6×10²⁰ cm⁻³.", "undoped_gap_eV": 2.548, "gap_change_eV": 0.052, "conduction_edge": {"shift_eV": 0.027, "weight_kept_percent": 97, "on_the_dopant_percent": 0.1}, "valence_edge": {"shift_eV": -0.025, "weight_kept_percent": 96, "on_the_dopant_percent": 0.4}, "free_electrons": {"with_the_dopant": {"fermi_level_above_the_conduction_edge_eV": 0.204, "fermi_level_above_the_valence_edge_eV": 2.804, "optical_mass_in_electron_masses": 0.799, "unscreened_plasma_energy_eV": 0.888}, "undoped_in_a_uniform_background": {"gap_change_eV": 0.021, "fermi_level_above_the_conduction_edge_eV": 0.212, "optical_mass_in_electron_masses": 0.771, "unscreened_plasma_energy_eV": 0.904}, "undoped_with_rigid_bands": {"fermi_level_above_the_conduction_edge_eV": 0.213, "optical_mass_in_electron_masses": 0.77, "optical_mass_by_axis": {"across c": 0.541, "along c": 5.09}, "unscreened_plasma_energy_eV": 0.905, "states_at_the_fermi_level_per_eV_cm3": 3.6e+21}, "rigid_bands'_change_with_spin_orbit_coupling": {"fermi_level's_depth_eV": 0.0, "optical_mass_percent": 0}}, "band_at_the_fermi_surface": {"slope_over_the_undoped_band's": 0.96, "at_each_pair_of_k_points": [0.96, 0.97], "with_only_the_seven_nearest_put_down_to_the_array": 0.96, "with_the_array's_own_slowing": 0.96, "weight_kept_percent": 96, "on_the_dopant_percent": 0.1, "on_the_replaced_atom_when_undoped_percent": 0.0}, "scattering_potential_for_electrons_eV_ang3": 30.0}, "TASK, a meta-GGA made for band gaps": {"k_mesh": "3×3×3, through Γ", "spin": "It was run without spin.", "outcome": "Each dopant gives 1 free electron to the host's conduction band, or 4.6×10²⁰ cm⁻³.", "undoped_gap_eV": 2.993, "gap_change_eV": 0.057, "conduction_edge": {"shift_eV": 0.033, "weight_kept_percent": 97, "on_the_dopant_percent": 0.0}, "valence_edge": {"shift_eV": -0.024, "weight_kept_percent": 95, "on_the_dopant_percent": 0.4}, "free_electrons": {"with_the_dopant": {"fermi_level_above_the_conduction_edge_eV": 0.193, "fermi_level_above_the_valence_edge_eV": 3.243, "optical_mass_in_electron_masses": 0.84, "unscreened_plasma_energy_eV": 0.866}, "undoped_in_a_uniform_background": {"gap_change_eV": 0.027, "fermi_level_above_the_conduction_edge_eV": 0.201, "optical_mass_in_electron_masses": 0.811, "unscreened_plasma_energy_eV": 0.882}, "undoped_with_rigid_bands": {"fermi_level_above_the_conduction_edge_eV": 0.202, "optical_mass_in_electron_masses": 0.81, "optical_mass_by_axis": {"across c": 0.569, "along c": 5.26}, "unscreened_plasma_energy_eV": 0.882, "states_at_the_fermi_level_per_eV_cm3": 3.8e+21}}, "band_at_the_fermi_surface": {"slope_over_the_undoped_band's": 0.96, "at_each_pair_of_k_points": [0.96, 0.97], "with_only_the_seven_nearest_put_down_to_the_array": 0.96, "with_the_array's_own_slowing": 0.96, "weight_kept_percent": 96, "on_the_dopant_percent": 0.0, "on_the_replaced_atom_when_undoped_percent": 0.0}, "scattering_potential_for_electrons_eV_ang3": 27.0}, "LAK, a meta-GGA made for gaps and bonding": {"k_mesh": "3×3×3, through Γ", "spin": "It was run without spin.", "outcome": "Each dopant gives 1 free electron to the host's conduction band, or 4.6×10²⁰ cm⁻³.", "undoped_gap_eV": 2.74, "gap_change_eV": 0.052, "conduction_edge": {"shift_eV": 0.026, "weight_kept_percent": 97, "on_the_dopant_percent": 0.0}, "valence_edge": {"shift_eV": -0.026, "weight_kept_percent": 96, "on_the_dopant_percent": 0.3}, "free_electrons": {"with_the_dopant": {"fermi_level_above_the_conduction_edge_eV": 0.197, "fermi_level_above_the_valence_edge_eV": 2.989, "optical_mass_in_electron_masses": 0.83, "unscreened_plasma_energy_eV": 0.872}, "undoped_in_a_uniform_background": {"gap_change_eV": 0.021, "fermi_level_above_the_conduction_edge_eV": 0.206, "optical_mass_in_electron_masses": 0.801, "unscreened_plasma_energy_eV": 0.887}, "undoped_with_rigid_bands": {"fermi_level_above_the_conduction_edge_eV": 0.206, "optical_mass_in_electron_masses": 0.8, "optical_mass_by_axis": {"across c": 0.562, "along c": 5.13}, "unscreened_plasma_energy_eV": 0.888, "states_at_the_fermi_level_per_eV_cm3": 3.7e+21}}, "band_at_the_fermi_surface": {"slope_over_the_undoped_band's": 0.96, "at_each_pair_of_k_points": [0.96, 0.97], "with_only_the_seven_nearest_put_down_to_the_array": 0.96, "with_the_array's_own_slowing": 0.96, "weight_kept_percent": 96, "on_the_dopant_percent": 0.1, "on_the_replaced_atom_when_undoped_percent": 0.0}, "scattering_potential_for_electrons_eV_ang3": 28.0}, "no_result": {"HSE06": "It wasn't run in this cell."}, "agreement": "The methods agree on the number of free carriers. At the undoped lattice the gap widens in r²SCAN, TASK and LAK. Against the rigid bands', the optical mass changes by no more than 8% in r²SCAN, TASK and LAK."}, "run_times": ["PBEsol relaxation of a doped cell in VASP, 6 runs (96 atoms): 1,103 to 2,282 s each on 8 vCPUs (AMD EPYC, Intel Xeon).", "r²SCAN relaxation of a doped cell in VASP, 7 runs (96 to 192 atoms): 2,761 to 10,462 s each on 32 vCPUs (AMD EPYC, Intel Xeon).", "r²SCAN bands of the doped cell in VASP (192 atoms): 6,715 s on 32 vCPUs (Intel Xeon).", "r²SCAN bands of the undoped cell in VASP (192 atoms): 6,708 s on 32 vCPUs (AMD EPYC).", "r²SCAN bands of the undoped cell with carriers in a uniform background in VASP (192 atoms): 4,029 s on 32 vCPUs (AMD EPYC).", "TASK bands of the doped cell in VASP (192 atoms): 22,798 s on 32 vCPUs (AMD EPYC).", "TASK bands of the undoped cell in VASP (192 atoms): 9,310 s on 32 vCPUs (AMD EPYC).", "TASK bands of the undoped cell with carriers in a uniform background in VASP (192 atoms): 13,835 s on 32 vCPUs (Intel Xeon).", "LAK bands of the doped cell in VASP (192 atoms): 11,370 s on 32 vCPUs (Intel Xeon).", "LAK bands of the undoped cell in VASP (192 atoms): 3,326 s on 32 vCPUs (Intel Xeon).", "LAK bands of the undoped cell with carriers in a uniform background in VASP (192 atoms): 4,028 s on 32 vCPUs (AMD EPYC).", "r²SCAN stress of the doped cell in VASP (192 atoms): 9,444 s on 32 vCPUs (AMD EPYC).", "r²SCAN stress of the undoped cell in VASP (192 atoms): 6,892 s on 32 vCPUs (AMD EPYC)."]}